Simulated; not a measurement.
{"formula": "AlF3", "space_group": "R-3c", "property": "core-level shift in X-ray photoemission", "of": {"line": "F 1s", "reference": "LiF, in space group 225"}, "method": {"name": "r²SCAN without spin–orbit coupling, with a core electron taken out of one atom in a supercell of 64 atoms, and the valence electrons relaxed (ΔSCF). Our own script subtracts the reference crystal's result", "program": "VASP 6.6.1, with our DFT code and pydefect 0.10.1 for a charged supercell's images", "known_error": "We have set no line of F against a measurement. Counted from the valence band's top, O's line in four ionic oxides came out 1.1 to 1.4 eV too high in our tests, and any such error in the reference's line makes this shift too low, unless this crystal shares it."}, "notes": ["The hole leaves the supercell charged. The screening part includes a correction of +1.22 eV for its periodic images, with the electrons' permittivity of 1.9 that our DFT code gives in r²SCAN.", "Counted from the valence band's top, as the known error's measurements of such crystals are too, a shift tells as much of that top as of the atom's charge. Counted from the Fermi level, as most spectra are, the line would lie higher by up to that top's real distance from the conduction band. The top is r²SCAN's, whose error differs between kinds of state, so a small shift between two crystals with unlike tops may be the functional's.", "The reference is counted from its valence band's top, so the shift is higher than it would be from its Fermi level, by up to its gap. The reference's hole is corrected for its periodic images, and that is subtracted with it.", "A positive shift is a higher binding energy than the reference's. The initial-state part is from the level's depth in the ground state, and the screening part is positive where the hole is screened less well than in the reference. Satellites, vibrations and surfaces are left out.", "The level's depth is from the crystal's own cell, and the screening part from two runs of the supercell with the same settings, with the hole and without. There the hole's atom is a species of its own, and the others may have softer PAW files.", "The reference was calculated at its measured structure.", "The remaining notes are on the crystal's structure and ground state.", "The gap of a halide in r²SCAN is typically 25 to 35% too narrow, by our tests."], "values": {"binding_energy_shift_eV": 0.86, "initial_state_part_eV": 0.55, "screening_part_eV": 0.31, "counted_from": "the valence band's top", "reference_counted_from": "the valence band's top"}, "structure": {"cell": {"a": 4.884, "c": 12.482}, "sites": [["Al", "6b", 0, 0, 0], ["F", "18e", 0.4136, 0, 0.25]], "relaxed_in": "r²SCAN", "starting_structure": "a measured one from the Crystallography Open Database"}, "ground_state": {"method": "r²SCAN", "program": "our DFT code", "energy_above_hull_meV_per_atom": 0, "magnetic_order": "none"}, "notes_on_the_results": {"notes": ["Only the shift is given, since we have no measured line of the reference to set a scale."]}, "run_times": {"this_property": ["Our DFT code, r²SCAN DFPT permittivity and Born charges with their ground state, 2 runs: 6 s (8 atoms, 5×5×5 k-mesh, 5×5×5 k-mesh for the density and further k-points of its own for the field's response) and 19 s (2 atoms, 8×8×8 k-mesh, 8×8×8 k-mesh for the density and further k-points of its own for the field's response) on 4 vCPUs.", "pydefect, image-charge correction, 2 runs: 2 s each on 4 vCPUs (AMD EPYC).", "Its runs, timed or not, include those on its reference."]}}